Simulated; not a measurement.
{"fragment": "Al(N(CH3)2)2(dmap)", "formula": "AlC9H24N3O", "abbreviations": {"dmap": "1-dimethylamino-2-propoxide, C5H12NO"}, "face": "η₂-CuAl(001)", "about": "Part of a network of reactions for the thermal atomic layer deposition of CuAl on itself. The slab was cut from the crystal at rev-vdW-DF2's lattice (a = 12.064, b = 4.085, c = 6.914 Å), and is 11.3 Å thick, with its lowest 70% of atoms held and Al and Cu outermost. That cell is monoclinic, with β = 124.9°. In rev-vdW-DF2 it had the lowest surface energy of 43 endings of 6 low-index faces that aren't polar, each in its smallest cell, at chemical potentials midway between those of the film's equilibria with its two neighbouring solids. In rev-vdW-DF2's tests of this slab with Cl, CO and an adatom, a finer k-mesh than the energies' moved an energy of adsorption by up to 0.02 eV (1.6%), a wider cell (where the site was the same) by 0.01 eV (1.1%), and more held layers by 0.05 eV (3.6%), where the percentages are of those energies' mean size. The film is taken to be this form of the crystal, though it may grow in another, or be amorphous.", "method": "Plane-wave PAW DFT. rev-vdW-DF2 made the structures and vibrations, from starts that learned potentials proposed, and r²SCAN+rVV10, optB88-vdW and RPBE are single points on those structures. optB88-vdW is close kin to rev-vdW-DF2, so their agreement shows little, and RPBE has no dispersion, so it binds large fragments too weakly. A star marks what is adsorbed. Each fragment is alone in its cell on a clean face, where a film that grows is crowded and rough. Energies are electronic, with no zero-point energy unless they say so. The slab is Al72Cu66, with its lowest 96 atoms held, in a cell of 1.48 nm² by 30 Å, with a dipole correction. Its k-mesh is 2×2 shifted for structures and 3×3 shifted for energies, which are extrapolated from a Gaussian smearing of 0.2 eV. Each energy had a search for lower electronic states. rev-vdW-DF2's also tested for a magnet, and the other methods have spin only where it found one. Free molecules and solids were relaxed in rev-vdW-DF2 too, in cells and meshes of their own, and each method has one cutoff for them and the slab. Atoms count as bonded within 1.22 times the sum of their covalent radii plus 0.1 Å, and hollows of different stacking aren't told apart. Wavenumbers are with the slab held still, so by the reduced mass the stretch of a bond to one of its atoms is too low, by up to about half where that atom is much the lighter.", "search": "The learned potential PET-MAD relaxed 112 starts, which were made by docking it at random sites. It then tried 96 changes to the lowest. Another learned potential relaxed 144 more starts. DFT relaxed 2 of the proposed structures.", "known_errors": ["Against 9 binding energies of H, O and small molecules on Ru, Rh and Ir, derived from measurements, the mean absolute error was 0.33 eV (29% of the mean size) in rev-vdW-DF2, 0.49 (43%) in r²SCAN+rVV10, 0.33 (29%) in optB88-vdW and 0.29 (25%) in RPBE. In rev-vdW-DF2, all of them were too strong. RPBE's error is mostly that of NH₃ and two alkanes, which it binds too weakly or not at all. In rev-vdW-DF2, 7 differences between them of over 0.2 eV (0.61 on average) were 25% off, and 100% had the right sign. So rev-vdW-DF2 missed our pass mark (0.2 eV and 25%, with differences under 50% off and 85% right in sign). Trends between faces are barely tested. No measured case had a halogen, a precursor or a large ligand, or was on Mo or a compound.", "In all 26 whole reactions that were checked against tabulated enthalpies (of metal halides, carbonyls and RuO₄), all four methods put the way from the gaseous precursor to the film too far uphill, by a mean 1.6 to 1.9 eV a molecule (47% to 57% of the mean size). Their spread doesn't show this error, and how it's shared among the steps is unknown.", "A random 75 early fragments were searched again, about three times as hard and from another seed. In rev-vdW-DF2 that found a state over 0.1 eV lower (3% of a mean formation energy) in 6 of them, by at most 0.8 eV. The larger ones among them had had about 50 to 65 starts on PET-MAD, where later ones have 112."], "first_starts_that_became_something_else_on_PET-MAD": {"Al(N(CH3)2)(dmap)* + N(CH3)2*": 3}, "adsorption_energy_eV": {"reaction": "Al(N(CH3)2)2(dmap)(g) → Al(N(CH3)2)2(dmap)*", "rev-vdW-DF2": -3.33, "r²SCAN+rVV10": -3.73, "optB88-vdW": -3.44, "RPBE": -0.91, "range": "2.82 eV, 99% of their mean size (0.40 eV without RPBE)", "signs": "agree"}, "formation_energy_eV": {"reaction": "Al(solid) + 9 CH4(g) + H2O(g) + 3 NH3(g) → Al(N(CH3)2)2(dmap)* + 11.5 H2(g)", "rev-vdW-DF2": 2.98, "r²SCAN+rVV10": 3.55, "optB88-vdW": 2.45, "RPBE": 8.01, "range": "5.56 eV, 131% of their mean size (1.10 eV without RPBE)", "signs": "agree"}, "desorption": {"about": "Whole, by detailed balance with an ideal gas, assuming that every collision sticks with no barrier, on 15 sites a nm². It may react sooner. The adsorbate's atoms vibrate harmonically on a rigid slab, with imaginary modes and those under 50 cm⁻¹ raised to that, which understates the entropy of what is loosely bound.", "°C": [200, 300, 400], "rev-vdW-DF2_zero_point_change_on_adsorbing_eV": 0.09, "free_energy_of_adsorption_at_10_Pa_eV": {"rev-vdW-DF2": [-1.51, -1.15, -0.79], "r²SCAN+rVV10": [-1.92, -1.55, -1.19], "optB88-vdW": [-1.62, -1.26, -0.9]}, "log10_rate_constant_per_s": {"rev-vdW-DF2": [-12.4, -6.4, -2.2], "r²SCAN+rVV10": [-16.7, -9.9, -5.3], "optB88-vdW": [-13.5, -7.4, -3.1], "range": [4.3, 3.5, 3.1]}, "unbound_at_this_structure_or_too_weakly_bound_for_a_rate_in": ["RPBE"]}, "in_rev-vdW-DF2": {"bonded": "Al to 3 Al and 2 Cu; O to 1 Al; N to 1 Al (×3)", "bonds_to_the_slab_Å": {"Al1–Cu(s)": [2.48, 2.95], "Al1–Al(s)": [2.74, 2.74, 2.8], "O8–Al(s)": [1.94], "N12–Al(s)": [2.17], "N25–Al(s)": [2.08], "N34–Al(s)": [2.08]}, "own_bonds_Å": {"C2–C6": 1.53, "Al1–O8": 1.83, "C6–O8": 1.45, "C6–C9": 1.54, "C9–N12": 1.5, "N12–C13": 1.48, "N12–C17": 1.49, "Al1–N25": 1.94, "C21–N25": 1.48, "N25–C26": 1.48, "Al1–N34": 1.94, "C30–N34": 1.48, "N34–C35": 1.48}, "bader_charge_e": -0.71, "bader_charges_e": {"Al1": 2.2, "C2": 0.02, "C6": 0.48, "O8": -1.45, "C9": 0.26, "N12": -1.09, "C13": 0.28, "C17": 0.26, "C21": 0.29, "N25": -1.5, "C26": 0.29, "C30": 0.29, "N34": -1.5, "C35": 0.29}, "work_function_eV": {"clean": 4.1, "with_it": 2.55}, "d_band_centre_of_the_bonded_atoms_when_clean_eV": -3.58, "largest_move_of_a_slab_atom_Å": 0.25, "wavenumbers_cm-1": "76 78 83 91 106 141 146 157 173 179 186 200 205 208 209 216 241 253 264 268 276 286 300 302 315 326 336 350 368 374 408 428 434 466 489 502 546 551 574 808 848 890 893 895 908 966 1003 1020 1021 1040 1077 1078 1079 1081 1094 1097 1100 1136 1137 1147 1164 1210 1210 1211 1269 1286 1335 1355 1368 1376 1378 1383 1391 1401 1405 1415 1418 1421 1427 1430 1432 1436 1437 1439 1440 1442 1449 1453 1455 1460 2876 2886 2887 2891 2893 2895 2904 2922 2932 2937 2940 2941 2943 2950 2976 2978 2986 2988 2991 2998 3008 3016 3018 3029", "poses_and_their_eV_above_it_on_the_structures_mesh": [["Al to 3 Al and 2 Cu; O to 1 Al; N to 1 Al (×3)", 0.0], ["Al to 2 Al and 1 Cu; N to 1 Al (×3)", 0.4]], "structure_Å": "Al1 0.00 0.00 1.56; C2 -1.84 -0.77 4.27; H3 -2.22 -1.41 5.07; H4 -2.08 0.28 4.52; H5 -0.75 -0.87 4.24; C6 -2.47 -1.15 2.93; H7 -2.39 -2.25 2.78; O8 -1.73 -0.53 1.85; C9 -3.95 -0.73 2.95; H10 -4.26 -0.63 4.01; H11 -4.04 0.27 2.48; N12 -4.99 -1.61 2.31; C13 -4.94 -2.98 2.87; H14 -5.79 -3.55 2.48; H15 -5.00 -2.94 3.97; H16 -4.02 -3.49 2.55; C17 -6.31 -1.02 2.65; H18 -7.10 -1.64 2.21; H19 -6.44 -0.99 3.75; H20 -6.37 0.00 2.24; C21 2.27 -1.16 3.01; H22 1.97 -0.97 4.06; H23 2.99 -2.00 3.00; H24 2.79 -0.27 2.62; N25 1.10 -1.48 2.17; C26 0.49 -2.73 2.68; H27 -0.42 -2.97 2.11; H28 0.25 -2.66 3.75; H29 1.20 -3.57 2.54; C30 -1.26 2.42 2.73; H31 -1.37 2.19 3.80; H32 -1.24 3.52 2.61; H33 -2.13 2.03 2.18; N34 -0.02 1.84 2.18; C35 1.12 2.29 3.02; H36 1.17 3.39 3.03; H37 1.00 1.93 4.06; H38 2.07 1.91 2.61; Cu(s) 0.14 0.06 -0.92; Al(s) -2.19 -0.73 -0.02; Cu(s) 2.31 0.80 -0.09; Al(s) 1.67 -1.68 0.18; Al(s) 0.30 2.36 0.20; Al(s) -4.76 -1.61 0.15"}, "run_times": ["a search for a fragment's poses with the learned potential PET-MAD (176 atoms): 1,776 s on 16 vCPUs (AMD EPYC).", "relaxations with a learned potential, and not DFT (176 atoms): 27 s on one shared H100.", "rev-vdW-DF2 relaxation of a slab, 3 runs (138 to 176 atoms): 83 to 337 s each on 16 vCPUs (AMD EPYC, Intel Xeon).", "rev-vdW-DF2 single point on a slab, with a search for lower electronic states, 3 runs (138 to 176 atoms): 58 to 2,013 s each on 16 vCPUs (AMD EPYC, Intel Xeon).", "r²SCAN+rVV10 single point on a slab, with a search for lower electronic states, 2 runs (138 to 176 atoms): 311 to 777 s each on 16 vCPUs (AMD EPYC, Intel Xeon).", "optB88-vdW single point on a slab, with a search for lower electronic states, 2 runs (138 to 176 atoms): 119 to 238 s each on 16 vCPUs (AMD EPYC, Intel Xeon).", "RPBE single point on a slab, with a search for lower electronic states, 2 runs (138 to 176 atoms): 90 to 166 s each on 16 vCPUs (AMD EPYC, Intel Xeon).", "rev-vdW-DF2 force constants of an adsorbate by finite differences in the DFT code, 7 runs (176 atoms): 1,245 to 2,311 s each on 16 vCPUs (AMD EPYC, Intel Xeon)."]}